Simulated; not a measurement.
{"fragment": "SiH3SiH2", "formula": "Si2H5", "face": "HfSi(210)", "about": "Part of a network of reactions for the thermal atomic layer deposition of HfSi on itself. The slab was cut from the crystal at rev-vdW-DF2's lattice (a = 6.878, b = 3.778, c = 5.234 Å), and is 6.0 Å thick, with its lowest 42% of atoms held and Si outermost. In rev-vdW-DF2 it had the lowest surface energy of 39 endings of 9 low-index faces that aren't polar, each in its smallest cell, at chemical potentials midway between those of the film's equilibria with its two neighbouring solids. In rev-vdW-DF2's tests of this slab with Cl, CO and an adatom, a finer k-mesh than the energies' moved an energy of adsorption by up to 0.004 eV (0.2%), a wider cell (where the site was the same) by 0.009 eV (0.5%), and more held layers by 0.07 eV (4.1%), where the percentages are of those energies' mean size.", "method": "Plane-wave PAW DFT. rev-vdW-DF2 made the structures and vibrations, from starts that learned potentials proposed, and r²SCAN+rVV10, optB88-vdW and RPBE are single points on those structures. optB88-vdW is close kin to rev-vdW-DF2, so their agreement shows little, and RPBE has no dispersion, so it binds large fragments too weakly. A star marks what is adsorbed. Each fragment is alone in its cell on a clean face, where a film that grows is crowded and rough. Energies are electronic, with no zero-point energy unless they say so. The slab is Hf24Si24, with its lowest 20 atoms held, in a cell of 1.07 nm² by 22.5 Å, with a dipole correction. Its k-mesh is 2×2 shifted for structures and 3×3 for energies, which are extrapolated from a Gaussian smearing of 0.2 eV. Each energy had a search for lower electronic states. rev-vdW-DF2's also tested for a magnet, and the other methods have spin only where it found one. Free molecules and solids were relaxed in rev-vdW-DF2 too, in cells and meshes of their own, and each method has one cutoff for them and the slab. Atoms count as bonded within 1.22 times the sum of their covalent radii plus 0.1 Å, and hollows of different stacking aren't told apart. Wavenumbers are with the slab held still, so by the reduced mass the stretch of a bond to one of its atoms is too low, by up to about half where that atom is much the lighter.", "search": "The learned potential PET-MAD relaxed 40 starts, which were made by docking it at random sites. It then tried 16 changes to the lowest. Another learned potential relaxed 96 more starts. DFT relaxed 6 of the proposed structures. Its state came from none of those searches' starts, but from a second search or a saddle's descent.", "known_errors": ["Against 9 binding energies of H, O and small molecules on Ru, Rh and Ir, derived from measurements, the mean absolute error was 0.33 eV (29% of the mean size) in rev-vdW-DF2, 0.49 (43%) in r²SCAN+rVV10, 0.33 (29%) in optB88-vdW and 0.29 (25%) in RPBE. In rev-vdW-DF2, all of them were too strong. RPBE's error is mostly that of NH₃ and two alkanes, which it binds too weakly or not at all. In rev-vdW-DF2, 7 differences between them of over 0.2 eV (0.61 on average) were 25% off, and 100% had the right sign. So rev-vdW-DF2 missed our pass mark (0.2 eV and 25%, with differences under 50% off and 85% right in sign). Trends between faces are barely tested. No measured case had a halogen, a precursor or a large ligand, or was on Mo or a compound.", "A random 75 early fragments were searched again, about three times as hard and from another seed. In rev-vdW-DF2 that found a state over 0.1 eV lower (3% of a mean formation energy) in 6 of them, by at most 0.8 eV. The larger ones among them had had about 50 to 65 starts on PET-MAD, where later ones have 112."], "first_starts_that_became_something_else_on_PET-MAD": {"SiH2SiH2* + H*": 1, "SiH3SiH* + H*": 1}, "in_rev-vdW-DF2": {"bonded": "Si to 2 Hf and 1 Si; H to 1 Hf (×2); Si to 2 Hf", "bonds_to_the_slab_Å": {"Si1–Si(s)": [2.34], "Si1–Hf(s)": [2.68, 2.76], "H2–Hf(s)": [2.05], "Si4–Hf(s)": [2.79, 2.83], "H6–Hf(s)": [2.02]}, "own_bonds_Å": {"Si1–H2": 1.62, "Si1–H3": 1.5, "Si1–Si4": 2.71, "Si4–H5": 1.5, "Si4–H6": 1.63, "Si4–H7": 1.51}, "bader_charge_e": -0.84, "bader_charges_e": {"Si1": 0.85, "H2": -0.66, "H3": -0.6, "Si4": 1.52, "H5": -0.65, "H6": -0.65, "H7": -0.65}, "work_function_eV": {"clean": 4.4, "with_it": 4.56}, "d_band_centre_of_the_bonded_atoms_when_clean_eV": 1.4, "largest_move_of_a_slab_atom_Å": 0.15, "wavenumbers_cm-1": "102 182 190 243 270 319 427 470 483 494 628 669 786 898 1251 1264 1470 1483 2046 2074 2114", "poses_and_their_eV_above_it_on_the_structures_mesh": [["Si to 2 Hf and 1 Si; H to 1 Hf (×2); Si to 2 Hf", 0.0], ["Si to 2 Hf and 1 Si (×2); H to 1 Hf (×2)", 0.07], ["Si to 2 Hf and 1 Si; H to 1 Hf (×2); Si to 2 Hf", 0.1], ["Si to 2 Hf and 2 Si; H to 1 Hf (×2); Si to 2 Hf and 1 Si", 0.25], ["Si to 2 Hf and 1 Si; H to 1 Hf (×3); Si to 2 Hf", 0.38], ["Si to 1 Hf and 1 Si; H to 1 Hf (×3); Si to 2 Hf", 0.39]], "structure_Å": "Si1 0.00 0.00 1.46; H2 1.44 0.74 1.60; H3 -0.44 0.20 2.87; Si4 -0.87 -2.56 1.68; H5 0.23 -2.70 2.70; H6 -1.28 -4.13 1.61; H7 -2.07 -2.11 2.47; Hf(s) -0.49 -1.35 -0.81; Hf(s) 1.65 1.25 -0.37; Si(s) -1.21 1.30 -0.06; Hf(s) -1.12 -4.51 -0.36"}, "run_times": ["a search for a fragment's poses with the learned potential PET-MAD (55 atoms): 163 s on 16 vCPUs (Intel Xeon).", "relaxations with a learned potential, and not DFT (55 atoms): 11 s on one shared H100.", "rev-vdW-DF2 relaxation of a slab, 7 runs (48 to 55 atoms): 53 to 97 s each on 16 vCPUs (AMD EPYC, Intel Xeon).", "rev-vdW-DF2 single point on a slab, with a search for lower electronic states, 4 runs (48 to 55 atoms): 25 to 358 s each on 16 vCPUs (AMD EPYC, Intel Xeon).", "r²SCAN+rVV10 single point on a slab, with a search for lower electronic states, 2 runs (48 to 55 atoms): 90 to 327 s each on 16 vCPUs (AMD EPYC, Intel Xeon).", "optB88-vdW single point on a slab, with a search for lower electronic states, 2 runs (48 to 55 atoms): 50 to 58 s each on 16 vCPUs (AMD EPYC).", "RPBE single point on a slab, with a search for lower electronic states, 2 runs (48 to 55 atoms): 24 to 53 s each on 16 vCPUs (AMD EPYC, Intel Xeon).", "rev-vdW-DF2 force constants of an adsorbate by finite differences in the DFT code, 2 runs (55 atoms): 299 to 505 s each on 16 vCPUs (Intel Xeon)."]}